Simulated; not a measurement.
{"formula": "Ni3S", "space_group": "C2/m", "property": "magnetic moments under pressure", "method": {"name": "r²SCAN, from cells of slightly less and more volume with the shape and atoms relaxed, at 0 K", "program": "dft", "known_error": "In our tests of r²SCAN on three strongly magnetic metals, the net moment's fall with pressure was within 12% of the measured one in two of them, but three times too small in YFe₂, and in 29 crystals whose d ln m/d ln V was 1 or more, another meta-GGA found no magnetic order in half, and typically differed by a factor of two in the rest."}, "caution": "The crystal's structure or ground state is in some doubt; see the notes after the results.", "structure": {"cell": {"a": 7.927, "b": 3.502, "c": 6.947, "beta": 103.72}, "sites": [["Ni", "4i", 0.0137, 0, 0.3224], ["Ni", "4i", 0.3133, 0, 0.8095], ["Ni", "4i", 0.3342, 0, 0.4472], ["S", "4i", 0.3956, 0, 0.158]], "relaxed_in": "r²SCAN", "starting_structure": "a calculated one from the Alexandria database"}, "values": {"log_moment_slope_with_log_volume": 4.3, "hydrostatic_bulk_modulus_GPa": 150}, "ground_state": {"method": "r²SCAN", "program": "dft", "energy_above_hull_meV_per_atom": 114, "magnetic_order": "antiferromagnetic", "kind_of_order_is_decided_in_this_method": false}, "notes_on_the_results": {"notes": ["With 2% less and more volume (steps of 0.02 in ln V), and the shape and atoms relaxed, in the same magnetic order, the pressure changes by +3.20 and −2.81 GPa, which is a bulk modulus of 150 GPa. Each 1% of volume changes a by 0.30%, b by 0.41% and c by 0.34%, and the angles too.", "The integral of the spin density's size, which is 0.22 μB per atom, changes by −8.57% when squeezed and by +8.62% when stretched, so d ln m/d ln V is 4.30.", "The remaining notes are on the crystal's structure and ground state.", "The magnetic order is undecided, since the lowest states are too close to rank with confidence. DFT often gives a metal weak moments that the real one lacks, so this one's may not be real."]}, "run_times": {"this_property": ["r²SCAN relaxation in a fixed cell, 9 runs (16 atoms, 525 k-points, spin-polarised): from 40 s to 1.9 min (both of those: 3 steps) on 16 vCPUs, summing to 9.2 min."]}}